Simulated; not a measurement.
{"formula": "Mn(SO4)2", "space_group": "P-1", "property": "band gap", "method": {"name": "HSE06, without phonons or spin–orbit coupling", "program": "dft", "known_error": "In our tests on 44 magnetic insulators of 3d metals, HSE06 missed the measured gap, mostly an edge of absorption, by 0.7 eV on average, and was usually too wide."}, "notes": ["Those differ slightly, which adds to the error of any difference between the runs, and can by itself fail a check.", "Whether the gap is direct is judged in the zone of the magnetic cell, which is twice as large as the crystal's primitive cell and folds its bands.", "Excitations within a partly filled d shell can absorb light far below this gap.", "The remaining notes are on the crystal's structure and ground state.", "r²SCAN+U+rVV10 can choose the wrong magnetic order, or give one to a crystal that really has none."], "caution": "The crystal's structure or ground state is in some doubt; see the notes after the results.", "structure": {"cell": {"a": 4.595, "b": 4.764, "c": 6.584, "alpha": 88.56, "beta": 83.46, "gamma": 63.99}, "sites": [["Mn", "1a", 0, 0, 0], ["S", "2i", 0.3954, 0.3433, 0.7666], ["O", "2i", 0.2334, 0.2355, 0.9416], ["O", "2i", 0.2417, 0.8437, 0.2307], ["O", "2i", 0.3032, 0.3214, 0.5722], ["O", "2i", 0.3252, 0.6722, 0.829]], "relaxed_in": "r²SCAN+U+rVV10 (U = 1.7 eV on Mn)", "starting_structure": "a calculated one from the Alexandria database"}, "values": {"band_gap_eV": 2.59, "gap_type": "indirect", "least_direct_gap_eV": 2.72, "sizes_of_the_largest_moments_within_atomic_spheres_μB": {"Mn": 2.64}}, "ground_state": {"method": "r²SCAN+U+rVV10", "program": "dft", "energy_above_hull_meV_per_atom": 24, "band_gap_eV": 1.59, "magnetic_order": "antiferromagnetic", "kind_of_order_is_decided_in_this_method": false}, "notes_on_the_results": {"notes": ["The remaining notes are on the crystal's structure and ground state.", "The crystal's relaxation began in space group P-3m1 with 11 atoms in the primitive cell, and didn't keep that symmetry.", "The magnetic order is undecided, since the lowest states are too close to rank with confidence.", "The gap depends on the order: in r²SCAN+U+rVV10, though on other k-points, another state, with a net moment of 3.0 μB per formula unit, has a gap that is about 0.1 eV narrower."]}, "run_times": {"this_property": ["HSE06 single point with band energies (22 atoms, 50 k-points, bands at 10 k-points, spin-polarised): 2.0 min on 16 vCPUs (Intel Xeon).", "PBEsol+U single point (22 atoms, 12 k-points, spin-polarised): 10 s on 4 vCPUs (Intel Xeon).", "PBEsol+U single point (22 atoms, 12 k-points, spin-polarised): 6 s on 16 vCPUs (Intel Xeon).", "HSE06 single point with band energies, 2 runs (22 atoms, 50 k-points, bands at 10 k-points, spin-polarised): 15 to 17 min each on 16 vCPUs (Intel Xeon).", "PBEsol+U search for the lowest filling of the orbitals (22 atoms, 12 k-points, spin-polarised, light settings): 10 s on 4 vCPUs (Intel Xeon).", "Together these used 9.2 vCPU-hours."]}}